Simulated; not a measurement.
{"formula": "C8H17B10NO", "space_group": "P2_1", "property": "refractive index and optical absorption", "method": {"name": "r²SCAN+rVV10 by independent particles, moved to HSE06's gap, without excitons, local fields, phonons or spin–orbit coupling", "program": "dft", "known_error": "In our tests on three crystals of molecules or rare-gas atoms the refractive index was 6 to 9% too high, partly because their relaxed cells are denser than the measured ones."}, "notes": ["The onsets rest on HSE06's gap, which is too narrow in such crystals, and leave out excitons, which lower a real edge and so take back much of that error, or reverse it. In our two tests, that gap lay 0.3 and 0.4 eV above the measured edge of absorption.", "Coordinates of k are in the reciprocal axes of the conventional cell.", "The remaining notes are on the crystal's structure and ground state.", "In a crystal of molecules, the gap in r²SCAN+rVV10 was typically 35 to 45% narrower than by G₀W₀ in our tests."], "structure": {"cell": {"a": 10.145, "b": 6.714, "c": 10.134, "beta": 105.16}, "sites": [["C", "2a", 0.0011, 0, 0.1188], ["C", "2a", 0.1099, 0.9465, 0.2527], ["C", "2a", 0.14, 0.4259, 0.8825], ["C", "2a", 0.234, 0.5563, 0.8509], ["C", "2a", 0.2947, 0.1692, 0.9151], ["C", "2a", 0.316, 0.7279, 0.3867], ["C", "2a", 0.3627, 0.4863, 0.8507], ["C", "2a", 0.394, 0.2879, 0.8833], ["H", "2a", 0.0037, 0.6625, 0.8834], ["H", "2a", 0.0544, 0.3246, 0.6185], ["H", "2a", 0.0431, 0.2381, 0.372], ["H", "2a", 0.0783, 0.0481, 0.9657], ["H", "2a", 0.1044, 0.5667, 0.233], ["H", "2a", 0.1529, 0.9885, 0.6397], ["H", "2a", 0.193, 0.5599, 0.5404], ["H", "2a", 0.2048, 0.7096, 0.8249], ["H", "2a", 0.2516, 0.2385, 0.2182], ["H", "2a", 0.2882, 0.8124, 0.1375], ["H", "2a", 0.3151, 0.0136, 0.9426], ["H", "2a", 0.3482, 0.2539, 0.5358], ["H", "2a", 0.381, 0.6005, 0.3854], ["H", "2a", 0.4358, 0.8227, 0.6283], ["H", "2a", 0.437, 0.5845, 0.8247], ["H", "2a", 0.4926, 0.2257, 0.8836], ["H", "2a", 0.4988, 0.9746, 0.3778], ["B", "2a", 0.062, 0.8571, 0.3918], ["B", "2a", 0.1214, 0.104, 0.3874], ["B", "2a", 0.1493, 0.7063, 0.3003], ["B", "2a", 0.1824, 0.9564, 0.5358], ["B", "2a", 0.2004, 0.7091, 0.481], ["B", "2a", 0.2467, 0.1059, 0.2941], ["B", "2a", 0.2641, 0.86, 0.2407], ["B", "2a", 0.2966, 0.1111, 0.4752], ["B", "2a", 0.3453, 0.8666, 0.5325], ["B", "2a", 0.3845, 0.9587, 0.3835], ["O", "2a", 0.0391, 0.9314, 0.0035], ["N", "2a", 0.1705, 0.2352, 0.9144]], "relaxed_in": "r²SCAN+rVV10", "starting_structure": "a measured one from the Crystallography Open Database"}, "values": {"refractive_index_at_long_wavelengths": 1.73, "electronic_permittivity": 3.0, "refractive_index_at_589_nm": 1.76, "refractive_index_at_589_nm_by_polarisation": {"nearly perpendicular to the ab plane": 1.69, "along b": 1.78, "at 5° from a": 1.8}, "birefringence_at_long_wavelengths": 0.106, "birefringence_at_589_nm": 0.116, "abbe_number": 41, "onset_of_direct_absorption_at_1_per_μm_eV": 5.5, "onset_above_band_gap_eV": 0.13, "onset_of_direct_absorption_at_10_per_μm_eV": 5.82, "direct_absorption_at_589_nm_per_μm": 0, "efficiency_of_an_ideal_solar_cell_0.5_μm_thick_by_direct_absorption_percent": 0.0}, "ground_state": {"method": "r²SCAN+rVV10", "program": "dft", "energy_above_hull_meV_per_atom": 236, "magnetic_order": "none"}, "notes_on_the_results": {"notes": ["Every transition is moved up by 1.19 eV, which makes the least direct gap 5.39 eV, as in HSE06. The band gap in HSE06 is 5.37 eV, and without phonons nothing is absorbed between the two.", "The transition across r²SCAN+rVV10's least direct gap, at the zone-boundary point k = (0.5, 0, −0.5), is forbidden or nearly so: its Kane energy 2|p|²/m is under 0.01 eV. The first transition at that point whose mean Kane energy is 1 eV or more lies 1.20 eV higher.", "Some polarisation reaches 1 per μm at 5.47 eV, and at 5.65 eV all of them do, a spread of 0.18 eV. The first polarisation lies at 43° from c and the last nearly perpendicular to the ab plane, 24° apart. In between, the strongest absorption falls back to 1.7 per μm, at 5.62 eV.", "Up to 12 eV, the mean ε₂, smoothed by 0.1 eV, has 5 peaks, of which the lowest in energy and the most prominent are 1.8 at 6.0 eV, 2.1 at 6.6 eV, 1.9 at 7.3 eV and 3.5 at 9.3 eV."]}, "run_times": {"this_property": ["HSE06 single point with band energies (74 atoms, 12 k-points, bands at 6 k-points): 38 s on 32 vCPUs (Intel Xeon).", "r²SCAN+rVV10 single point with independent-particle optics (74 atoms, 32 k-points, 16-point k-mesh for the optics, 259 bands, k·p interpolation between the k-points): 36 s on 16 vCPUs (AMD EPYC).", "r²SCAN+rVV10 single point with independent-particle optics (74 atoms, 32 k-points, 1 k-point for the optics, 108 empty bands): 73 s on 16 vCPUs (Intel Xeon).", "Together these used 49 vCPU-minutes."]}}